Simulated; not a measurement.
{"reaction": "ZnMe(nPr) → ZnMe + nPr", "what": "Loss of nPr from methyl(propyl)zinc as a radical, in the gas", "ligands": {"Me": "methyl", "nPr": "propyl"}, "about": "Each species is calculated as one uncharged molecule in vacuum, in its lowest form found, whatever its form in a real solid, liquid or vapour. Molecules are chosen to fill series, and some have never been made.", "series": ["Loss of nPr from MMe(nPr) as a radical, in the gas", "Loss of X from ZnMeX as a radical, in the gas", "Loss of nPr from Zn(nPr)Z as a radical, in the gas"], "method": {"program": "The DFT code, in Gaussian basis sets, with all electrons and scalar relativity (X2C).", "structures": "Shapes, conformers and spins were searched with the learned potential OrbMol-v2. The lowest few of each spin were then relaxed in PBE0-D3(BJ), which also gave the harmonic vibrations. That used x2c-TZVPPall on C and H, and the energies' basis on other atoms.", "energies": "Single points on those structures, each with a search for lower electronic states, in x2c-TZVPPall (quadruple zeta from K on) with added diffuse functions, and with no counterpoise correction. Open shells are unrestricted, and so is a singlet where that lowers it. Each species has the spin that is lowest in ωB97M-V, which is the main method. ωB97M(2) is a double hybrid.", "CCSD(T)": "On restricted Hartree–Fock orbitals, in x2c-TZVPPall, plus MP2's change on going to x2c-QZVPPall with added diffuse functions. Hf to Hg instead have cc-pwCVTZ-PP and cc-pwCVQZ-PP, with core potentials. The valence is correlated, with any shells just under it, and the rest is frozen. It isn't extrapolated to a complete basis.", "thermal_terms": "An ideal gas at 1 bar, of rigid rotors with PBE0-D3(BJ)'s unscaled harmonic vibrations. The entropy of modes under about 100 cm⁻¹ is damped by Grimme's formula. Only one conformer counts, so entropies and free energies of floppy molecules are rough. All the methods share these terms, and the spin–orbit shift.", "charges_and_bond_orders": "Intrinsic charges and spin populations come from the DFT code's own form of intrinsic atomic orbitals, and bond orders are Wiberg–Mayer indices in similar orbitals.", "spin_orbit_coupling": "Only degenerate radicals' first-order lowering is counted, from their PBE0 orbitals, or for a free atom from the DFT code's built-in PBE atom."}, "check_against_measurements": "Bonds like this one missed the check: ωB97M-V puts the first bonds of ZnEt2, CdMe2 and HgMe2 15 to 26% over their measured values, and CCSD(T) is high too. On 36 measured main-group bond enthalpies (nearly all to H, halogens or alkyls, and none of them to Ga or In), ωB97M-V is off by a mean of 10 kJ/mol (3.1%), and passes the marks that were set beforehand.", "check_of_the_search": "Of 139 random reactions that were searched again, with 2.5 times the effort and other random starts, 0 of 263 species and 2 of 32 saddles came out over 4 kJ/mol lower. The largest fall in a barrier was 41 kJ/mol (13%). The reaction enthalpies moved by a mean of 0.1 kJ/mol (0.04%). That leaves out 1 whose repeat hadn't ended.", "products_less_reactants": {"enthalpy_at_298_K_kJ_per_mol": {"ωB97M-V": 285.8, "PBE0-D3(BJ)": 271.5, "r²SCAN-D4": 262.8, "ωB97M(2)": 293.6, "CCSD(T)": 301.9}, "agreement": "The 5 values agree on its sign. They span 39 kJ/mol, or 14% of ωB97M-V's.", "its_parts_kJ_per_mol": {"ωB97M-V electronic energy": 298.2, "spin–orbit shift": 0.0, "PBE0-D3(BJ) zero-point energy": -15.0, "heating to 298 K": 2.5}, "PBE0-D3(BJ)_entropy_at_298_K_J_per_mol_K": 162, "ωB97M-V_Gibbs_energy_at_1_bar_kJ_per_mol": {"298 K": 237, "500 K": 203, "700 K": 168}, "D3(BJ)_dispersion's_part_of_PBE0's_value_kJ_per_mol": 7.3}, "the_broken_bond_in_PBE0-D3(BJ)": {"ligand": "nPr", "distances_Å": {"Zn–C": 1.942}, "bond_order": 0.55, "relaxed_force_constant_N_per_m": 216, "ligand's_intrinsic_charge_e": -0.57, "ligand's_Bader_charge_e": -0.39, "electronic_energy_to_part_the_unrelaxed_fragments_kJ_per_mol": 325, "their_relaxation_afterwards_kJ_per_mol": {"the rest": -3, "the ligand": -38}}, "ceilings_on_the_rate": {"method": "A rough ceiling, as no path was searched: the equilibrium constant, times the rate at which the two products would rejoin if every collision of hard spheres 5 Å across did so, and at most kT/h. A barrier to rejoining, a change of spin or the need to line up makes the real rate lower, perhaps by powers of ten. It's the forward rate alone, in the high-pressure limit, so a small molecule at a reactor's pressure can be far slower, and a surface far faster. The rates aren't checked against measurements, and an error of 10 kJ/mol changes one 8-fold at 300 °C. The methods share their entropies, whose error can be tenfold too, and isn't in the spread.", "200 °C": {"log10_of_the_rate_per_s": {"ωB97M-V": -13.0, "PBE0-D3(BJ)": -11.4, "r²SCAN-D4": -10.5, "ωB97M(2)": -13.9, "CCSD(T)": -14.8}, "spread_across_methods_in_powers_of_ten": 4.3, "in_ωB97M-V": {"set_by": "the products' parting", "ΔH_kJ_per_mol": 285, "log10_of_the_prefactor_of_exp(−ΔH/RT)_per_s": 18.5}}, "300 °C": {"log10_of_the_rate_per_s": {"ωB97M-V": -7.5, "PBE0-D3(BJ)": -6.2, "r²SCAN-D4": -5.4, "ωB97M(2)": -8.2, "CCSD(T)": -9.0}, "spread_across_methods_in_powers_of_ten": 3.6, "in_ωB97M-V": {"set_by": "the products' parting", "ΔH_kJ_per_mol": 285, "log10_of_the_prefactor_of_exp(−ΔH/RT)_per_s": 18.4}}, "400 °C": {"log10_of_the_rate_per_s": {"ωB97M-V": -3.6, "PBE0-D3(BJ)": -2.5, "r²SCAN-D4": -1.8, "ωB97M(2)": -4.2, "CCSD(T)": -4.9}, "spread_across_methods_in_powers_of_ten": 3.0, "in_ωB97M-V": {"set_by": "the products' parting", "ΔH_kJ_per_mol": 284, "log10_of_the_prefactor_of_exp(−ΔH/RT)_per_s": 18.4}}}, "species": [{"species": "ZnMe(nPr)", "name": "methyl(propyl)zinc", "formula": "C4H10Zn", "spin": "singlet", "starts_relaxed": {"by the learned potential": 32, "by DFT, until clearly higher": 2}, "in_PBE0-D3(BJ)": {"bonds_to_the_centre": [{"ligand": "Me", "count": 1, "distances_Å": {"Zn–C": 1.929}, "bond_order": 0.55, "relaxed_force_constant_N_per_m": 227, "ligand's_intrinsic_charge_e": -0.59}, {"ligand": "nPr", "count": 1, "distances_Å": {"Zn–C": 1.942}, "bond_order": 0.55, "relaxed_force_constant_N_per_m": 216, "ligand's_intrinsic_charge_e": -0.57}], "angles_degrees": {"C–Zn–C": [180]}, "centre's_charge_e": {"intrinsic": 1.16, "Bader": 0.81}, "dipole_moment_D": 0.26, "highest_filled_level_eV": -6.8, "orbital_gap_eV": 6.49, "zero_point_energy_kJ_per_mol": 336.3, "entropy_at_298_K_J_per_mol_K": 379, "strongest_harmonic_infrared_bands_[cm⁻¹,km/mol]": [[598, 41], [702, 40], [3023, 63], [3093, 62], [3117, 63]], "atoms_Å": "Zn 0.000 0.000 0.000; C -1.735 0.664 -0.519; H -1.645 1.493 -1.226; H -2.296 1.027 0.346; H -2.331 -0.117 -0.998; C 2.929 1.547 0.131; C 2.929 0.049 -0.122; C 1.745 -0.669 0.525; H 3.807 2.035 -0.298; H 2.918 1.763 1.203; H 2.044 2.023 -0.304; H 2.932 -0.132 -1.201; H 3.872 -0.370 0.250; H 1.819 -0.582 1.617; H 1.790 -1.742 0.312"}}, {"species": "ZnMe", "name": "methylzinc", "formula": "CH3Zn", "spin": "doublet", "⟨S²⟩_in_ωB97M-V": 0.756, "starts_relaxed": {"by the learned potential": 16, "by DFT, until clearly higher": 3}, "in_PBE0-D3(BJ)": {"bonds_to_the_centre": [{"ligand": "Me", "count": 1, "distances_Å": {"Zn–C": 2.005}, "bond_order": 0.64, "relaxed_force_constant_N_per_m": 138, "ligand's_intrinsic_charge_e": -0.57}], "centre's_charge_e": {"intrinsic": 0.57, "Bader": 0.32}, "centre's_intrinsic_spin_population": 0.57, "dipole_moment_D": 0.25, "highest_filled_level_eV": -5.12, "orbital_gap_eV": 2.98, "zero_point_energy_kJ_per_mol": 89.6, "entropy_at_298_K_J_per_mol_K": 254, "strongest_harmonic_infrared_bands_[cm⁻¹,km/mol]": [[452, 9], [1099, 5], [1432, 8], [3048, 14], [3156, 14]], "atoms_Å": "Zn 0.000 0.000 0.000; C -0.576 1.167 -1.526; H -1.552 1.592 -1.293; H -0.636 0.559 -2.429; H 0.159 1.962 -1.656"}}, {"species": "nPr", "name": "propyl radical", "formula": "C3H7", "smiles": "[CH2]CC", "spin": "doublet", "⟨S²⟩_in_ωB97M-V": 0.753}], "run_times": ["search over shapes, conformers and spins, with the learned potential OrbMol-v2, 3 runs (5 to 15 atoms): 18 to 53 s each on 4 vCPUs (AMD EPYC).", "PBE0-D3(BJ) relaxations and vibrations, in the DFT code, 3 runs (5 to 15 atoms): 15 to 179 s each on 4 vCPUs (AMD EPYC).", "single points in four functionals, with PBE0's charges and bond orders, in the DFT code, 3 runs (5 to 15 atoms): 32 to 136 s each on 4 vCPUs (AMD EPYC).", "CCSD(T) in a triple-zeta basis, and MP2 in a quadruple-zeta one, in the DFT code (15 atoms): 113 s on 16 vCPUs (AMD EPYC).", "CCSD(T) in a triple-zeta basis, and MP2 in a quadruple-zeta one, in the DFT code (5 atoms): 20 s on 4 vCPUs (AMD EPYC).", "CCSD(T) in a triple-zeta basis, and MP2 in a quadruple-zeta one, in the DFT code (10 atoms): 22 s on 8 vCPUs (AMD EPYC).", "PBE0-D3(BJ) single points of the two unrelaxed fragments, in the DFT code (5 atoms): 4 s on 4 vCPUs (Intel Xeon)."]}